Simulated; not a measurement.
{"series": "Binding of C₄H₂O₄²⁻, to give M(III) with 1 × maleate, at a net charge of +1", "what_changes": "the element M", "about": "These values are gathered from the members' own records, and the series may have further members that aren't given here. A pair of members is compared in the methods that have both. The methods disagree on it if two put it in opposite orders, each by more than any stated margin, and it's otherwise too close to tell if one is within that margin. Signs are counted likewise. A percentage is null where the mean size is within the margin. Agreement between methods doesn't show that they're right.", "quantities": [{"quantity": "log₁₀ K of binding, with 12 outer waters", "methods_and_checks": ["Single points in def2-TZVPD and SMD water, with any CCSD(T) in a local approximation (DLPNO) and near its basis limit, on B3LYP-D4's structures and vibrations of the lowest forms that a learned potential proposed, at 25 °C. Any CCSD(T) has ωB97M-V's outer waters. All methods share their arrangements, which scatter by about 6 kJ/mol a solute, so small differences between members may be chance. Against 553 binding constants that were measured, or follow from measured constants, ωB97M-V's values with 12 outer waters were 2.5 powers of ten off on average (50% of their mean size), with a mean error of +1.8. The other methods' average misses were: PBE0-D3(BJ) 3.3, r²SCAN-D4 2.9, CCSD(T) 2.5 (on 131). Between like-charged cases that differ only in the ion or the ligand, the 2741 changes were off by 67% of their measured mean size, and 92% of the 1754 of a power of ten or more had the right sign. Within one oxidation state, the 2708 changes were off by 67% of their measured mean size, and 92% of the 1736 of a power of ten or more had the right sign. The check of ωB97M-V, whose marks were 2 powers of ten, 50% and 85%, was missed."], "members": [{"member": "Al", "note": "[Al(H₂O)₆]³⁺ + C₄H₂O₄²⁻ ⇌ [Al(C₄H₂O₄)(H₂O)₄]⁺ + 2 H₂O.", "ωB97M-V": 6.9, "PBE0-D3(BJ)": 7.3, "r²SCAN-D4": 6.6, "CCSD(T)": 8.3}, {"member": "Fe", "note": "[Fe(H₂O)₆]³⁺ + C₄H₂O₄²⁻ ⇌ [Fe(C₄H₂O₄)(H₂O)₄]⁺ + 2 H₂O.", "ωB97M-V": 7.9, "PBE0-D3(BJ)": 9.8, "r²SCAN-D4": 9.2}, {"member": "Ga", "note": "[Ga(H₂O)₆]³⁺ + C₄H₂O₄²⁻ ⇌ [Ga(C₄H₂O₄)(H₂O)₄]⁺ + 2 H₂O.", "ωB97M-V": 8.2, "PBE0-D3(BJ)": 9.4, "r²SCAN-D4": 8.1, "CCSD(T)": 10.7}, {"member": "Ru", "note": "[Ru(H₂O)₆]³⁺ + C₄H₂O₄²⁻ ⇌ [Ru(C₄H₃O₄)(OH)(H₂O)₄]⁺ + H₂O.", "ωB97M-V": 6.8, "PBE0-D3(BJ)": 7.2, "r²SCAN-D4": 7.4}, {"member": "In", "note": "[In(H₂O)₆]³⁺ + C₄H₂O₄²⁻ ⇌ [In(C₄H₃O₄)(OH)(H₂O)₄]⁺ + H₂O.", "ωB97M-V": 5.8, "PBE0-D3(BJ)": 5.8, "r²SCAN-D4": 6.0, "CCSD(T)": 7.1}, {"member": "Ce", "note": "[Ce(H₂O)₈]³⁺ + C₄H₂O₄²⁻ ⇌ [Ce(C₄H₂O₄)(H₂O)₈]⁺.", "ωB97M-V": 4.6, "PBE0-D3(BJ)": 3.3, "r²SCAN-D4": 4.4}], "agreement": {"margin": 0.5, "all methods": {"on_each_member's_sign": {"agree": 6, "disagree": 0}, "on_each_pair's_order": {"agree": 13, "disagree": 0, "too_close_to_tell": 2}}, "PBE0-D3(BJ) against ωB97M-V": {"on_each_member's_sign": {"agree": 6, "disagree": 0}, "on_each_pair's_order": {"agree": 13, "disagree": 0, "too_close_to_tell": 2}, "mean_difference": 0.433, "mean_absolute_difference_as_percent_of_the_mean_size": 12.9, "mean_absolute_difference_in_changes_between_members_as_percent_of_their_mean_size": 80.3}, "r²SCAN-D4 against ωB97M-V": {"on_each_member's_sign": {"agree": 6, "disagree": 0}, "on_each_pair's_order": {"agree": 13, "disagree": 0, "too_close_to_tell": 2}, "mean_difference": 0.25, "mean_absolute_difference_as_percent_of_the_mean_size": 6.7, "mean_absolute_difference_in_changes_between_members_as_percent_of_their_mean_size": 43.9}, "CCSD(T) against ωB97M-V": {"on_each_member's_sign": {"agree": 3, "disagree": 0}, "on_each_pair's_order": {"agree": 3, "disagree": 0}, "mean_difference": 1.73, "mean_absolute_difference_as_percent_of_the_mean_size": 24.9, "mean_absolute_difference_in_changes_between_members_as_percent_of_their_mean_size": 50.0}}}, {"quantity": "log₁₀ K of binding, with no outer waters", "methods_and_checks": ["Single points in def2-TZVPD and SMD water, with any CCSD(T) in a local approximation (DLPNO) and near its basis limit, on B3LYP-D4's structures and vibrations of the lowest forms that a learned potential proposed, at 25 °C. Each species' form was chosen by ωB97M-V, allowing for outer waters, and so needn't be its lowest without them, or in another method. Against 553 binding constants that were measured, or follow from measured constants, ωB97M-V's values with no outer waters were 9.3 powers of ten off on average (185% of their mean size), with a mean error of +9.3. The other methods' average misses were: PBE0-D3(BJ) 10.0, r²SCAN-D4 10.1, LC-ωPBE-D3(BJ) 10.4, CCSD(T) 9.1 (on 188). Between like-charged cases that differ only in the ion or the ligand, the 2741 changes were off by 121% of their measured mean size, and 93% of the 1754 of a power of ten or more had the right sign. Within one oxidation state, the 2708 changes were off by 120% of their measured mean size, and 93% of the 1736 of a power of ten or more had the right sign. The check of ωB97M-V, whose marks were 2 powers of ten, 50% and 85%, was missed."], "members": [{"member": "Al", "note": "[Al(H₂O)₆]³⁺ + C₄H₂O₄²⁻ ⇌ [Al(C₄H₂O₄)(H₂O)₄]⁺ + 2 H₂O.", "ωB97M-V": 21.6, "PBE0-D3(BJ)": 21.8, "r²SCAN-D4": 21.1, "LC-ωPBE-D3(BJ)": 21.9, "CCSD(T)": 22.9}, {"member": "Fe", "note": "[Fe(H₂O)₆]³⁺ + C₄H₂O₄²⁻ ⇌ [Fe(C₄H₂O₄)(H₂O)₄]⁺ + 2 H₂O.", "ωB97M-V": 24.5, "PBE0-D3(BJ)": 25.6, "r²SCAN-D4": 26.5, "LC-ωPBE-D3(BJ)": 25.1}, {"member": "Ga", "note": "[Ga(H₂O)₆]³⁺ + C₄H₂O₄²⁻ ⇌ [Ga(C₄H₂O₄)(H₂O)₄]⁺ + 2 H₂O.", "ωB97M-V": 21.5, "PBE0-D3(BJ)": 21.7, "r²SCAN-D4": 21.4, "LC-ωPBE-D3(BJ)": 21.8, "CCSD(T)": 24.0}, {"member": "Ru", "note": "[Ru(H₂O)₆]³⁺ + C₄H₂O₄²⁻ ⇌ [Ru(C₄H₃O₄)(OH)(H₂O)₄]⁺ + H₂O.", "ωB97M-V": 24.6, "PBE0-D3(BJ)": 25.6, "r²SCAN-D4": 27.3, "LC-ωPBE-D3(BJ)": 23.4}, {"member": "In", "note": "[In(H₂O)₆]³⁺ + C₄H₂O₄²⁻ ⇌ [In(C₄H₃O₄)(OH)(H₂O)₄]⁺ + H₂O.", "ωB97M-V": 17.0, "PBE0-D3(BJ)": 17.4, "r²SCAN-D4": 18.3, "LC-ωPBE-D3(BJ)": 16.0, "CCSD(T)": 18.3}, {"member": "Ce", "note": "[Ce(H₂O)₈]³⁺ + C₄H₂O₄²⁻ ⇌ [Ce(C₄H₂O₄)(H₂O)₈]⁺.", "ωB97M-V": 11.1, "PBE0-D3(BJ)": 11.0, "r²SCAN-D4": 12.9, "LC-ωPBE-D3(BJ)": 9.6}], "agreement": {"margin": 0.5, "all methods": {"on_each_member's_sign": {"agree": 6, "disagree": 0}, "on_each_pair's_order": {"agree": 13, "disagree": 1, "too_close_to_tell": 1}}, "PBE0-D3(BJ) against ωB97M-V": {"on_each_member's_sign": {"agree": 6, "disagree": 0}, "on_each_pair's_order": {"agree": 13, "disagree": 0, "too_close_to_tell": 2}, "mean_difference": 0.467, "mean_absolute_difference_as_percent_of_the_mean_size": 2.5, "mean_absolute_difference_in_changes_between_members_as_percent_of_their_mean_size": 9.5}, "r²SCAN-D4 against ωB97M-V": {"on_each_member's_sign": {"agree": 6, "disagree": 0}, "on_each_pair's_order": {"agree": 13, "disagree": 0, "too_close_to_tell": 2}, "mean_difference": 1.2, "mean_absolute_difference_as_percent_of_the_mean_size": 7.0, "mean_absolute_difference_in_changes_between_members_as_percent_of_their_mean_size": 25.3}, "LC-ωPBE-D3(BJ) against ωB97M-V": {"on_each_member's_sign": {"agree": 6, "disagree": 0}, "on_each_pair's_order": {"agree": 13, "disagree": 0, "too_close_to_tell": 2}, "mean_difference": -0.417, "mean_absolute_difference_as_percent_of_the_mean_size": 4.1, "mean_absolute_difference_in_changes_between_members_as_percent_of_their_mean_size": 18.1}, "CCSD(T) against ωB97M-V": {"on_each_member's_sign": {"agree": 3, "disagree": 0}, "on_each_pair's_order": {"agree": 2, "disagree": 0, "too_close_to_tell": 1}, "mean_difference": 1.7, "mean_absolute_difference_as_percent_of_the_mean_size": 8.5, "mean_absolute_difference_in_changes_between_members_as_percent_of_their_mean_size": 26.1}}}, {"quantity": "the product's shortest bond from the centre to that ligand, in Å", "methods_and_checks": ["B3LYP-D4 in C-PCM water, with no outer waters. Each species' form was chosen by ωB97M-V, allowing for outer waters, and so needn't be its lowest without them, or in another method."], "members": [{"member": "Al", "note": "In [Al(C₄H₂O₄)(H₂O)₄]⁺.", "B3LYP-D4": 1.82}, {"member": "Fe", "note": "In [Fe(C₄H₂O₄)(H₂O)₄]⁺.", "B3LYP-D4": 1.906}, {"member": "Ga", "note": "In [Ga(C₄H₂O₄)(H₂O)₄]⁺.", "B3LYP-D4": 1.909}, {"member": "Ru", "note": "In [Ru(C₄H₃O₄)(OH)(H₂O)₄]⁺.", "B3LYP-D4": 2.029}, {"member": "In", "note": "In [In(C₄H₃O₄)(OH)(H₂O)₄]⁺.", "B3LYP-D4": 2.165}, {"member": "Ce", "note": "In [Ce(C₄H₂O₄)(H₂O)₈]⁺.", "B3LYP-D4": 2.446}]}]}